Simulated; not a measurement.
{"material": "amorphous Al₀.₉Ta₀.₁O₁.₆ on InGaSb₂", "family": "amorphous insulators on silicon, germanium and other cubic channels", "design": {"channel": "InGaSb2", "host": "Al", "guest": "Ta", "share": 0.1, "nitrogen": 0}, "what": "one cell of amorphous Al₀.₉Ta₀.₁O₁.₆", "formula": "Al41Ta5O74", "method": "Quenched from the melt with the learned potential PET-MAD, which also gave the vibrations, and relaxed with its cell in r²SCAN (our DFT code). The gap with vibrations is from one snapshot, so its difference from the gap at rest is noisy. A gap is at Γ. It passes over one filled level for every 20 anions, and up to as many empty ones that are spread over fewer than ten atoms. Our DFT code is version 0.2.0, and VASP is version 6.6.1, in our patched build r10. PET-MAD gives forces in two ways, as the gradient of its energy and by a quicker direct prediction, which needn't agree with it. This cell was quenched with the gradient, and the glasses in the method's own check against measurements with the direct forces. The optical permittivity is from r²SCAN in VASP.", "check_against_measurements": {"summary": "This method failed its check, against internal photoemission from one group on 12 channels and photoemission from seven groups on silicon. Between channels, a change in the insulator's conduction edge over the channel's valence edge was 0.68 eV off (root mean square), where 0.5 was allowed and predicting no change gives 0.70. A change of insulator was 0.69 eV off for electrons, against 0.64, and 0.87 for holes, against 0.92. Without silica, both were about twice as far off as predicting no change. Against internal photoemission, the conduction edges of insulators other than silica lay 0.5 eV too low on silicon, on average, and 0.5 eV too high on germanium. Barriers for holes were 0.7 eV too high on average, and Al₂O₃'s and HfO₂'s on silicon 0.9 to 2.3 eV too high. Nine of the alloy channels weren't compared, SiGe among them. The channel's gap, which the barrier for electrons subtracts, is unchecked, as are the density, the permittivity and the bonds.", "properties": {}}, "caveats": ["By our own rule, a cell is partly crystallised if its cations' strongest Bragg peak is over half a perfect crystal's. Glassy ones have 0.15 to 0.4 of it, and some lie between.", "The hybrid's gaps of these glasses can miss those of real films by about 2 eV either way. Silica's is 9.9 eV against a measured 8.9 (Afanas'ev and Stesmans, 2000)."], "quench_ps": 14.4, "partly_crystallised": false, "density_g_cm3": 3.804, "optical_permittivity_zz": 2.873, "gap_ev": {"r2scan": 4.864, "hse06": 5.946, "dielectric_dependent_pbe0": 7.685, "dielectric_dependent_pbe0_with_vibrations": 7.229}, "cations": {"Al": {"anions_around": 4.415, "median_bond_angstrom": 1.8}, "Ta": {"anions_around": 5.8, "median_bond_angstrom": 2.013}}, "largest_force_left_ev_angstrom": 0.028, "structure_from_learned_potential": {"lattice_angstrom": [[11.232, 0.0, 0.0], [0.0, 11.232, 0.0], [0.0, 0.0, 11.232]], "sites_fractional": [["O", 0.1655, 0.4649, 0.028], ["O", 0.8898, 0.338, 0.9572], ["O", 0.3449, 0.336, 0.3651], ["O", 0.5931, 0.9342, 0.2422], ["Al", 0.9981, 0.4642, 0.3104], ["O", 0.2429, 0.8084, 0.724], ["Al", 0.1434, 0.6014, 0.521], ["O", 0.6334, 0.1806, 0.1985], ["Al", 0.1764, 0.344, 0.1228], ["O", 0.2688, 0.0511, 0.7343], ["O", 0.6207, 0.637, 0.652], ["O", 0.8335, 0.8215, 0.2959], ["Al", 0.6027, 0.1549, 0.8521], ["O", 0.1729, 0.7107, 0.1082], ["Al", 0.5311, 0.5134, 0.0626], ["O", 0.161, 0.4089, 0.5307], ["Al", 0.6985, 0.3446, 0.6922], ["Al", 0.1333, 0.0897, 0.8125], ["Al", 0.1476, 0.0718, 0.0956], ["Al", 0.1222, 0.8722, 0.6329], ["Ta", 0.4595, 0.6328, 0.5377], ["O", 0.7994, 0.0641, 0.3193], ["Al", 0.4181, 0.2837, 0.7165], ["Al", 0.7641, 0.5873, 0.593], ["O", 0.036, 0.9682, 0.1032], ["Al", 0.6342, 0.0687, 0.3237], ["Al", 0.6039, 0.3226, 0.2549], ["O", 0.7748, 0.2159, 0.486], ["Al", 0.1952, 0.3143, 0.4088], ["O", 0.8473, 0.1277, 0.1018], ["O", 0.2968, 0.6375, 0.5071], ["Al", 0.9566, 0.296, 0.8145], ["O", 0.4639, 0.456, 0.9286], ["O", 0.7564, 0.8261, 0.824], ["O", 0.2666, 0.5987, 0.8951], ["O", 0.8794, 0.6117, 0.6873], ["Al", 0.7899, 0.8869, 0.6808], ["Al", 0.5419, 0.9108, 0.5342], ["O", 0.0912, 0.2155, 0.7034], ["O", 0.0432, 0.9829, 0.7227], ["O", 0.6884, 0.4807, 0.0637], ["O", 0.2855, 0.3611, 0.7751], ["Al", 0.1351, 0.6152, 0.9903], ["Al", 0.6091, 0.7624, 0.767], ["O", 0.8634, 0.8377, 0.5551], ["O", 0.8138, 0.0388, 0.6714], ["O", 0.411, 0.602, 0.7067], ["O", 0.4124, 0.9639, 0.5991], ["O", 0.3073, 0.3025, 0.0335], ["O", 0.6344, 0.8727, 0.6531], ["O", 0.1444, 0.5825, 0.6815], ["Al", 0.9017, 0.1745, 0.3913], ["Ta", 0.3197, 0.7199, 0.1792], ["O", 0.6207, 0.819, 0.0363], ["O", 0.1866, 0.9624, 0.5235], ["O", 0.6745, 0.6622, 0.2102], ["O", 0.5733, 0.2765, 0.3998], ["O", 0.9228, 0.3411, 0.3846], ["O", 0.6326, 0.1905, 0.701], ["Ta", 0.4115, 0.9827, 0.1987], ["Al", 0.6933, 0.8131, 0.1879], ["Al", 0.0025, 0.5784, 0.7672], ["Ta", 0.927, 0.752, 0.4305], ["O", 0.0364, 0.4226, 0.7797], ["Al", 0.9499, 0.2067, 0.0245], ["O", 0.3414, 0.8437, 0.2881], ["Al", 0.7425, 0.3908, 0.9508], ["O", 0.2115, 0.1604, 0.4443], ["O", 0.086, 0.2207, 0.0957], ["O", 0.7197, 0.4176, 0.295], ["O", 0.6732, 0.0401, 0.936], ["O", 0.0391, 0.5908, 0.4011], ["O", 0.2203, 0.0837, 0.9522], ["O", 0.5693, 0.6562, 0.8781], ["O", 0.0218, 0.6519, 0.8984], ["O", 0.4473, 0.1848, 0.844], ["Al", 0.3579, 0.164, 0.976], ["Al", 0.4894, 0.7661, 0.9752], ["Al", 0.3022, 0.4372, 0.9272], ["Al", 0.7318, 0.8951, 0.9624], ["O", 0.3894, 0.2054, 0.58], ["O", 0.9154, 0.5227, 0.1964], ["O", 0.8094, 0.633, 0.4495], ["Al", 0.2892, 0.0745, 0.5727], ["Al", 0.7694, 0.3645, 0.4342], ["O", 0.504, 0.517, 0.4327], ["Al", 0.4132, 0.468, 0.3161], ["O", 0.509, 0.7741, 0.4711], ["Al", 0.763, 0.539, 0.1991], ["O", 0.5284, 0.3911, 0.6956], ["O", 0.7005, 0.4477, 0.8141], ["O", 0.3198, 0.5788, 0.2678], ["Al", 0.2681, 0.6523, 0.75], ["Al", 0.7093, 0.1159, 0.5839], ["O", 0.4456, 0.6448, 0.0789], ["Al", 0.4333, 0.2188, 0.4254], ["O", 0.4693, 0.847, 0.8284], ["O", 0.6269, 0.03, 0.4816], ["Ta", 0.9182, 0.9686, 0.2241], ["O", 0.0713, 0.7512, 0.5451], ["O", 0.3874, 0.8527, 0.0708], ["O", 0.8509, 0.2626, 0.7087], ["O", 0.8084, 0.8995, 0.0991], ["Al", 0.0967, 0.0384, 0.4153], ["O", 0.2597, 0.054, 0.1989], ["O", 0.6611, 0.2555, 0.9613], ["O", 0.9825, 0.106, 0.5092], ["Al", 0.1511, 0.3687, 0.6841], ["O", 0.1335, 0.3789, 0.2741], ["Al", 0.9548, 0.1155, 0.6613], ["Al", 0.698, 0.1383, 0.0639], ["O", 0.0151, 0.1112, 0.293], ["O", 0.9963, 0.1534, 0.8839], ["O", 0.4547, 0.0832, 0.0669], ["Al", 0.3585, 0.9177, 0.741], ["O", 0.0234, 0.8996, 0.3526], ["O", 0.4553, 0.0858, 0.3382], ["O", 0.4976, 0.4209, 0.1908], ["O", 0.7351, 0.4348, 0.5671], ["Al", 0.5411, 0.5209, 0.7935]]}, "structure_after_r2scan": {"lattice_angstrom": [[11.495, 0.396, -0.05], [0.396, 10.985, -0.011], [-0.05, -0.011, 11.057]], "sites_fractional": [["O", 0.1536, 0.4754, 0.0186], ["O", 0.9012, 0.3526, 0.9445], ["O", 0.3434, 0.3286, 0.3616], ["O", 0.5862, 0.9365, 0.2649], ["Al", 0.9933, 0.4629, 0.3142], ["O", 0.2513, 0.8112, 0.7228], ["Al", 0.1491, 0.6016, 0.5149], ["O", 0.6425, 0.1638, 0.182], ["Al", 0.1702, 0.352, 0.1161], ["O", 0.2738, 0.0555, 0.7226], ["O", 0.6136, 0.626, 0.6546], ["O", 0.8396, 0.8207, 0.27], ["Al", 0.6033, 0.163, 0.854], ["O", 0.1693, 0.7263, 0.1047], ["Al", 0.5296, 0.5015, 0.0591], ["O", 0.1654, 0.4235, 0.5254], ["Al", 0.7025, 0.3376, 0.69], ["Al", 0.144, 0.1014, 0.804], ["Al", 0.1507, 0.0682, 0.0874], ["Al", 0.1339, 0.8746, 0.6262], ["Ta", 0.4585, 0.624, 0.5361], ["O", 0.8052, 0.0669, 0.3249], ["Al", 0.4149, 0.2911, 0.7163], ["Al", 0.7593, 0.6003, 0.5899], ["O", 0.0364, 0.9737, 0.0924], ["Al", 0.6476, 0.0735, 0.3261], ["Al", 0.6103, 0.3061, 0.2457], ["O", 0.7686, 0.2179, 0.4935], ["Al", 0.1966, 0.3173, 0.4074], ["O", 0.8639, 0.1533, 0.108], ["O", 0.2975, 0.6374, 0.5056], ["Al", 0.9663, 0.3058, 0.7968], ["O", 0.4628, 0.4514, 0.925], ["O", 0.7463, 0.815, 0.8336], ["O", 0.2667, 0.6093, 0.9007], ["O", 0.8598, 0.6721, 0.6864], ["Al", 0.7992, 0.8487, 0.6811], ["Al", 0.5504, 0.9002, 0.5269], ["O", 0.1064, 0.2472, 0.7238], ["O", 0.0587, 0.9861, 0.722], ["O", 0.6854, 0.4755, 0.069], ["O", 0.2862, 0.381, 0.7733], ["Al", 0.1311, 0.6326, 0.9845], ["Al", 0.6079, 0.7584, 0.7711], ["O", 0.8567, 0.8506, 0.5304], ["O", 0.8133, 0.0125, 0.6837], ["O", 0.4118, 0.6037, 0.709], ["O", 0.4235, 0.9526, 0.6005], ["O", 0.3046, 0.3109, 0.0338], ["O", 0.6465, 0.8485, 0.6433], ["O", 0.1471, 0.5846, 0.6843], ["Al", 0.9009, 0.1716, 0.4024], ["Ta", 0.3163, 0.7191, 0.1743], ["O", 0.6271, 0.8103, 0.0529], ["O", 0.199, 0.9533, 0.5114], ["O", 0.6671, 0.6612, 0.2394], ["O", 0.5694, 0.2276, 0.3753], ["O", 0.9267, 0.3412, 0.397], ["O", 0.6402, 0.1868, 0.7023], ["Ta", 0.3977, 0.9803, 0.2224], ["Al", 0.6842, 0.8114, 0.2078], ["Al", 0.9916, 0.6095, 0.7546], ["Ta", 0.9297, 0.7554, 0.4171], ["O", 0.0023, 0.4496, 0.7436], ["Al", 0.9583, 0.2162, 0.0147], ["O", 0.3386, 0.8299, 0.2972], ["Al", 0.7504, 0.389, 0.9508], ["O", 0.1958, 0.1661, 0.4534], ["O", 0.0917, 0.2247, 0.0876], ["O", 0.7121, 0.4036, 0.3033], ["O", 0.6547, 0.0354, 0.9332], ["O", 0.0423, 0.5947, 0.3941], ["O", 0.23, 0.0847, 0.9483], ["O", 0.5709, 0.6506, 0.8841], ["O", 0.022, 0.6792, 0.887], ["O", 0.4493, 0.1925, 0.8501], ["Al", 0.3594, 0.1655, 0.9802], ["Al", 0.4963, 0.7653, 0.9857], ["Al", 0.3031, 0.444, 0.9281], ["Al", 0.7188, 0.8914, 0.9666], ["O", 0.3895, 0.2071, 0.5818], ["O", 0.9005, 0.5141, 0.2018], ["O", 0.8193, 0.6307, 0.4483], ["Al", 0.3015, 0.0669, 0.5544], ["Al", 0.7806, 0.3706, 0.4425], ["O", 0.4981, 0.4978, 0.4309], ["Al", 0.4092, 0.458, 0.3097], ["O", 0.5112, 0.7608, 0.4664], ["Al", 0.7512, 0.5317, 0.2096], ["O", 0.528, 0.3885, 0.6895], ["O", 0.6971, 0.4433, 0.8133], ["O", 0.3118, 0.5695, 0.2559], ["Al", 0.2701, 0.653, 0.7502], ["Al", 0.7145, 0.1011, 0.5878], ["O", 0.4507, 0.6411, 0.0831], ["Al", 0.433, 0.2104, 0.4296], ["O", 0.4755, 0.851, 0.8352], ["O", 0.6321, 0.0228, 0.4835], ["Ta", 0.9227, 0.9789, 0.2145], ["O", 0.0686, 0.7541, 0.5477], ["O", 0.3896, 0.8548, 0.0793], ["O", 0.8557, 0.2482, 0.7085], ["O", 0.7892, 0.9511, 0.0943], ["Al", 0.0984, 0.0398, 0.4164], ["O", 0.2406, 0.0406, 0.2109], ["O", 0.6847, 0.2489, 0.9569], ["O", 0.9799, 0.0961, 0.5218], ["Al", 0.1486, 0.3989, 0.6854], ["O", 0.1291, 0.3802, 0.2713], ["Al", 0.9399, 0.095, 0.6778], ["Al", 0.7255, 0.1166, 0.0581], ["O", 0.0109, 0.1138, 0.2968], ["O", 0.999, 0.1497, 0.8745], ["O", 0.434, 0.0894, 0.0982], ["Al", 0.3638, 0.9179, 0.741], ["O", 0.0226, 0.8961, 0.3452], ["O", 0.4059, 0.0622, 0.3813], ["O", 0.4993, 0.4083, 0.1873], ["O", 0.7474, 0.442, 0.5771], ["Al", 0.5418, 0.5187, 0.7914]]}, "run_times": ["r²SCAN and HSE06 on the channel's crystal in our DFT code (8 atoms): 296 s on 16 vCPUs (Intel Xeon).", "melt and quench of the insulator on the channel with PET-MAD, 10 runs (292 atoms): 1,198 to 2,751 s each on 16 vCPUs (AMD EPYC).", "r²SCAN relaxation of the stack in our DFT code, 10 runs (292 atoms): 301 to 688 s each on 16 vCPUs (AMD EPYC, Intel Xeon).", "melt, quench and vibrations of the glass with PET-MAD, on its energy's gradient, 6 runs (120 atoms): 2,343 to 4,882 s each on 4 vCPUs (AMD EPYC, Intel Xeon).", "r²SCAN relaxation of the glass in our DFT code, 6 runs (120 atoms): 90 to 386 s each on 16 vCPUs (AMD EPYC, Intel Xeon).", "levels of the glass in our DFT code, once with HSE06 and twice with dielectric-dependent PBE0, 6 runs (120 atoms): 142 to 368 s each on 16 vCPUs (AMD EPYC)."]}